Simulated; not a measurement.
{"formula": "Na2Cr2TiS6", "space_group": "C2/m", "property": "electric field gradients and quadrupole couplings", "method": {"name": "r²SCAN", "program": "dft", "known_error": "In our tests on 74 crystals, none a known magnet or with a U, 83 quadrupole couplings lay typically 10% from the measured ones, but small ones can be far off, and in four salts with nearly degenerate d orbitals Fe's Mössbauer splittings were mostly 1.6 to 3 times too large."}, "notes": ["The gradients are for atoms at rest. Vzz is the tensor's principal value of largest size. A coupling is the size of eQVzz/h, for the isotope's tabulated quadrupole moment Q (Stone, IAEA, INDC(NDS)-0833, 2021). A site's number counts its element's sites in the structure's order.", "The gradients are those of the magnetic state, whose order, uneven filling of the orbitals or slight distortion can give a site a gradient or an asymmetry that the structure's symmetry forbids. Where it makes a site's atoms differ, the largest is given. An NQR line leaves out the hyperfine field of that order, which would split it.", "The remaining notes are on the crystal's structure and ground state.", "r²SCAN can choose the wrong magnetic order, or give one to a crystal that really has none."], "caution": "The crystal's structure or ground state is in some doubt; see the notes after the results.", "structure": {"cell": {"a": 6.066, "b": 10.448, "c": 6.987, "beta": 106.52}, "sites": [["Na", "4g", 0, 0.1668, 0], ["Cr", "4h", 0, 0.3342, 0.5], ["Ti", "2c", 0, 0, 0.5], ["S", "4i", 0.2675, 0, 0.2967], ["S", "8j", 0.2343, 0.1683, 0.7006]], "relaxed_in": "r²SCAN", "starting_structure": "a calculated one from the Alexandria database"}, "values": {"sites": {"Na": {"Vzz_1e21_V_per_m2": -0.5, "asymmetry": 0.0, "Vzz_axis": "at 43° to its shortest bond (to S)", "isotope": "23Na", "quadrupole_coupling_size_MHz": 1.26, "highest_NQR_line_MHz": 0.631}, "Cr": {"Vzz_1e21_V_per_m2": -0.85, "asymmetry": 0.23, "isotope": "53Cr", "quadrupole_coupling_size_MHz": 3.07, "highest_NQR_line_MHz": 1.55}, "Ti": {"Vzz_1e21_V_per_m2": -0.57, "asymmetry": 0.16, "isotope": "49Ti", "quadrupole_coupling_size_MHz": 3.43, "highest_NQR_line_MHz": 0.732}, "S1": {"Vzz_1e21_V_per_m2": -2.57, "asymmetry": 0.55, "isotope": "33S", "quadrupole_coupling_size_MHz": 4.32, "highest_NQR_line_MHz": 2.26}, "S2": {"Vzz_1e21_V_per_m2": -2.61, "asymmetry": 0.8, "isotope": "33S", "quadrupole_coupling_size_MHz": 4.38, "highest_NQR_line_MHz": 2.41}}}, "ground_state": {"method": "r²SCAN", "program": "dft", "energy_above_hull_meV_per_atom": 0, "magnetic_order": "antiferromagnetic"}, "notes_on_the_results": {"notes": ["The remaining notes are on the crystal's structure and ground state.", "Without a U, the gap in r²SCAN of a compound with moments on an open d shell can be several times too narrow."]}, "run_times": {"this_property": ["r²SCAN single point with electric field gradients (22 atoms, 96 k-points, spin-polarised): 48 s on 16 vCPUs (Intel Xeon)."]}}